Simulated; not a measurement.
{"formula": "Cu2Mg3Cl8", "space_group": "C2/m", "property": "band gap", "method": {"name": "HSE06, without phonons or spin–orbit coupling, but for the values that name the coupling", "program": "dft"}, "notes": ["Coordinates of k are in the reciprocal axes of the conventional cell.", "The remaining notes are on the crystal's structure and ground state.", "r²SCAN binds monovalent Cu in halides too weakly against divalent Cu and the metal, by 0.3 to 0.5 eV for each Cu atom in our tests against measurement. So it makes the real CuCl, CuBr and CuI unstable, and halides with less Cu too stable."], "structure": {"cell": {"a": 12.438, "b": 7.336, "c": 6.334, "beta": 110.15}, "sites": [["Cu", "4i", 0.3872, 0, 0.9248], ["Mg", "2a", 0, 0, 0], ["Mg", "4h", 0, 0.2522, 0.5], ["Cl", "4i", 0.1178, 0, 0.7476], ["Cl", "4i", 0.3772, 0, 0.2725], ["Cl", "8j", 0.1203, 0.2354, 0.2572]], "relaxed_in": "r²SCAN+rVV10", "starting_structure": "a calculated one from the Alexandria database"}, "values": {"band_gap_eV": 4.66, "gap_type": "indirect, but nearly direct", "valence_top_at": "zone-boundary point k = (1, 0, 0)", "conduction_bottom_at": "Γ", "least_direct_gap_eV": 4.68, "least_direct_gap_at": "Γ", "band_gap_with_spin_orbit_eV": 4.62}, "ground_state": {"method": "r²SCAN+rVV10", "program": "dft", "energy_above_hull_meV_per_atom": 20, "band_gap_eV": 3.23, "magnetic_order": "none"}, "notes_on_the_results": {"notes": ["The gap with spin–orbit coupling is HSE06's, less the 0.04 eV that the coupling takes from the gap in r²SCAN on this structure."], "on_the_method": {"known_error": "In our tests on ten ionic halides to which it gave 4 to 6 eV, HSE06 was 1.1 to 2.6 eV narrower than the measured band gap."}}, "run_times": {"this_property": ["HSE06 single point with band energies (13 atoms, 3×3×3 k-mesh, bands at 5 k-points): 21 s on 16 vCPUs (Intel Xeon).", "r²SCAN single point, 2 runs (13 atoms): 5 s (36 k-points) and 28 s (150 k-points) on 4 vCPUs.", "r²SCAN single point with band energies (13 atoms, 36 k-points, bands at 89 k-points): 20 s on 16 vCPUs (Intel Xeon).", "r²SCAN single point with band energies (13 atoms, 36 k-points, bands at 20 k-points): 16 s on 4 vCPUs (Intel Xeon).", "r²SCAN+SOC single point with band energies (13 atoms, 36 k-points, with a search for the band edges over many further k-points): 12 s on 16 vCPUs (Intel Xeon).", "Together these used 17 vCPU-minutes.", "Of these, the runs added for a study of the band edges with spin–orbit coupling (methods run: r²SCAN, r²SCAN+SOC) used 12 vCPU-minutes.", "A calculation may also rest on runs that weren't added for it."]}}